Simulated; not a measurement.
{"formula": "C13H15Fe2O6PS2", "space_group": "P-1", "property": "orbital make-up of the electronic states", "method": {"name": "r²SCAN+rVV10, with Löwdin's projections of the states", "program": "our DFT code", "known_error": "In our tests on 61 crystals, our DFT code and VASP agreed within 0.05 eV on a centre and 1 point on a share nine times in ten, but another choice of orbitals often changes a share by 10 to 60% of itself, and typically moves a centre by 0.1 eV, or by 0.3 for an early metal's d and 0.7 for a metal's p."}, "notes": ["Our DFT code projects the states on free atoms' orbitals, made orthogonal by Löwdin's method, and our own script averages over energy, so counts and shares are approximate.", "A shell's centre is the mean energy of the middle 80% of its filled states, over all its element's atoms, and its marks are the means around their 10% and 90% points. Its count includes its share of the bonds, so a formally empty shell has one too.", "What a shell has below the lowest energy that is counted, as in the 2s bands of N, O and F, is left out, so its count can be short.", "Energies are from the valence-band top, and states are counted down to −12 eV. A shell may have gaps between its marks, so its centre is a mean and needn't be a level. Weight in a distant band can pull a mark far out, and the centre too.", "The shares of the highest filled and the lowest empty state are means over any states that are degenerate with them. Those within 0.3 eV can differ, since a flatter band nearby can outweigh that state.", "The rest of the states lies in shells that aren't named, such as most elements' outer s, or in no orbital, as between the atoms. Most metals' empty p shells aren't projected on, so their neighbours' counts and shares take in part of that weight.", "The remaining notes are on the crystal's structure and ground state.", "In a crystal of molecules, the gap in r²SCAN+rVV10 was typically 35 to 45% narrower than by G₀W₀ in our tests."], "values": {"filled_shells": {"Fe 3d": {"electrons_per_atom": 6.9, "centre_eV": -1.69, "lower_mark_eV": -5.8, "upper_mark_eV": -0.2}, "H 1s": {"electrons_per_atom": 0.6, "centre_eV": -5.23, "lower_mark_eV": -8.8, "upper_mark_eV": -3.0}, "C 2p": {"electrons_per_atom": 2.7, "centre_eV": -5.33, "lower_mark_eV": -8.1, "upper_mark_eV": -2.5}, "P 3p": {"electrons_per_atom": 2.4, "centre_eV": -3.86, "lower_mark_eV": -6.7, "upper_mark_eV": -1.6}, "O 2p": {"electrons_per_atom": 4.4, "centre_eV": -5.9, "lower_mark_eV": -8.7, "upper_mark_eV": -2.0}, "S 3p": {"electrons_per_atom": 4.2, "centre_eV": -2.84, "lower_mark_eV": -6.3, "upper_mark_eV": -0.5}}, "shares_within_0.3_eV_of_the_valence_band_top_percent": {"Fe 3d": 47, "S 3p": 16, "C 2p": 13, "O 2p": 11, "P 3p": 1, "H 1s": 1, "the rest": 10}, "shares_within_0.3_eV_of_the_conduction_band_bottom_percent": {"Fe 3d": 49, "C 2p": 14, "S 3p": 12, "O 2p": 6, "P 3p": 1, "the rest": 17}, "shares_of_the_highest_filled_state_percent": {"Fe 3d": 51, "C 2p": 14, "S 3p": 10, "O 2p": 9, "H 1s": 1, "P 3p": 1, "the rest": 14}, "shares_of_the_lowest_empty_state_percent": {"Fe 3d": 49, "C 2p": 14, "S 3p": 12, "O 2p": 6, "P 3p": 1, "the rest": 18}}, "structure": {"cell": {"a": 8.819, "b": 10.012, "c": 10.819, "alpha": 105.65, "beta": 93.36, "gamma": 112.4}, "sites": [["Fe", "2i", 0.0621, 0.2574, 0.2816], ["Fe", "2i", 0.299, 0.1829, 0.3236], ["H", "2i", 0.0265, 0.1654, 0.8953], ["H", "2i", 0.0157, 0.6887, 0.1437], ["H", "2i", 0.0452, 0.1869, 0.7382], ["H", "2i", 0.2783, 0.8855, 0.443], ["H", "2i", 0.2787, 0.7402, 0.3057], ["H", "2i", 0.2881, 0.9244, 0.0201], ["H", "2i", 0.3041, 0.7712, 0.0659], ["H", "2i", 0.3031, 0.3048, 0.9731], ["H", "2i", 0.3139, 0.3984, 0.7642], ["H", "2i", 0.3487, 0.524, 0.6729], ["H", "2i", 0.4011, 0.5998, 0.9547], ["H", "2i", 0.4578, 0.9171, 0.3687], ["H", "2i", 0.4708, 0.9562, 0.1239], ["H", "2i", 0.4606, 0.7346, 0.8718], ["H", "2i", 0.4717, 0.6517, 0.3383], ["C", "2i", 0.0117, 0.3036, 0.4384], ["C", "2i", 0.0291, 0.6406, 0.7833], ["C", "2i", 0.0246, 0.8047, 0.1823], ["C", "2i", 0.1144, 0.9178, 0.7735], ["C", "2i", 0.2424, 0.1511, 0.4681], ["C", "2i", 0.3216, 0.8628, 0.3506], ["C", "2i", 0.3295, 0.4778, 0.1546], ["C", "2i", 0.3356, 0.8931, 0.0982], ["C", "2i", 0.3455, 0.3362, 0.0776], ["C", "2i", 0.4077, 0.4999, 0.7503], ["C", "2i", 0.4424, 0.5335, 0.2844], ["C", "2i", 0.4728, 0.6332, 0.881], ["C", "2i", 0.4934, 0.7883, 0.6521], ["P", "2i", 0.2411, 0.9373, 0.2396], ["O", "2i", 0.0135, 0.661, 0.4576], ["O", "2i", 0.1008, 0.5823, 0.8234], ["O", "2i", 0.2029, 0.1241, 0.5618], ["O", "2i", 0.2347, 0.0281, 0.8066], ["O", "2i", 0.244, 0.5355, 0.1186], ["O", "2i", 0.3568, 0.7743, 0.6324], ["S", "2i", 0.1972, 0.1756, 0.1273], ["S", "2i", 0.3237, 0.4238, 0.3877]], "relaxed_in": "r²SCAN+rVV10", "starting_structure": "a measured one from the Crystallography Open Database"}, "ground_state": {"method": "r²SCAN+rVV10", "program": "our DFT code", "energy_above_hull_meV_per_atom": 259, "magnetic_order": "none"}, "notes_on_the_results": {"notes": ["The remaining notes are on the crystal's structure and ground state.", "Its volume ends 6% smaller than in the measured structure from which it began. The calculation leaves out thermal and zero-point expansion."]}, "run_times": {"this_property": ["Our DFT code, r²SCAN+rVV10 single point with density of states (78 atoms, 3×3×3 k-mesh, 294-point k-mesh for the density of states): 7.2 min on 16 vCPUs (Intel Xeon)."]}}